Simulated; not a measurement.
{"material": "amorphous SiO₂/largely crystalline HfO₂ with an oxide layer of 50% Al and 50% Dy", "family": "dipole layers between amorphous silica and largely crystalline hafnia", "design": {"dopant": "Al", "codopant": "Dy", "share": 50}, "added_cations_1e14_per_cm2": {"Al": 3.63, "Dy": 3.63}, "method": "Learned potentials made this structure. NEP89 quenched the two films, and PET-MAD relaxed them, and then, with every mass set to 25 u, melted the middle of the stack at 5000 K, held it at 3200 K for 4.5 ps, cooled it to 1400 K in 9 ps and then to 100 K, and relaxed it. r²SCAN in our DFT code at 500 eV (PAW, Γ point, dipole correction) then relaxed it for up to 12 steps, towards 0.12 eV/Å. Atoms tagged 0 stayed where the potentials put them, and those tagged 2 moved as one body. The undoped stacks' and crystalline oxides' values were calculated beforehand in our DFT code, with the same PAW files. A threshold shift is the vacuum step of a blank, which is the same stack with a layer of HfO₂, less this stack's. The learned potential is poor for open 4f shells, so it melted Y in place of Dy, and only the DFT relaxation tells the two apart. There Dy is trivalent, with its 4f electrons held in the core, so their levels are left out of the gap.", "check_against_measurements": "This method missed its check: for six elements, differences between mean shifts were 0.32 V off, where 0.25 was allowed and predicting no change gives 0.44. That supports a large change's direction, and not its size. The other quantities are unchecked. Measured with Al alone, in other stacks: +40 mV for each 10¹⁴/cm² (Suarez-Segovia et al., IEEE Electron Device Letters), and +0.12 V for 0.56 nm of its oxide (Zheng et al., IEEE Transactions on Electron Devices, 2022). Measured with Dy alone, in other stacks: about −0.25 V from a 1 nm cap, of which an unknown share reached the interface (Van Elshocht et al., Journal of Vacuum Science and Technology B 27, 209, 2009).", "limits": "There is no silicon channel, gate metal or fixed charge, and the layer was put at the interface by hand. The potentials have no explicit long-range electrostatics. PET-MAD's energies favour large dipoles more than r²SCAN's do, so it probably exaggerates differences between layers. The slab's free faces can set its gap. The melt's height is fixed by an assumed volume for each oxide, which the added thickness mostly repeats.", "note": "This is one small glass. Its step scatters from glass to glass by 0.6 to 1.2 V, depending on the layer, so only the mean of many is a prediction. A state's shares are as our DFT code divides it among the atoms, and another division would give other shares.", "caution": "Some of these results are doubtful; see the notes after them.", "zero_of_the_shifts": "The blank only adds HfO₂ to HfO₂, which should shift nothing, yet its vacuum step lies 0.26 ± 0.05 V from that of the stack with no layer, for an unknown cause. So the zero of these shifts is unsure by about that much, and those from the blank were mostly more negative than the measured ones. This layer's mean shift is negative from the blank and positive from the stack with no layer, so the calculation doesn't show which way it moves a threshold.", "threshold_shift_of_all_cells_V": {"mean": -0.203, "standard_error": 0.077, "cells": 127, "mean_from_the_stack_with_no_layer": 0.067}, "r2SCAN": {"vacuum_step_hafnia_less_silica_eV": -1.333, "slab_gap_eV": 4.043, "highest_filled_state_shares": {"Si": 0.0, "O": 0.95, "Hf": 0.05, "Al": 0.0, "Dy": 0.0}, "lowest_empty_state_shares": {"Si": 0.01, "O": 0.53, "Hf": 0.22, "Al": 0.01, "Dy": 0.23}, "threshold_shift_V": -0.749, "largest_force_left_eV_per_angstrom": 0.098, "dopants": {"Al": {"effective_coordination_number": 3.98, "oxygen_bond_angstrom": 1.769, "share_of_its_oxygens_on_Si": 0.33, "share_of_its_oxygens_on_Hf": 0.67}, "Dy": {"effective_coordination_number": 5.33, "oxygen_bond_angstrom": 2.279, "share_of_its_oxygens_on_Si": 0.36, "share_of_its_oxygens_on_Hf": 0.86}}, "Si_O_Si_bridges": 41, "oxygens_on_one_Si": 14, "O_O_bonds": 0}, "structure_from_the_learned_potentials": {"cell_angstrom": [10.5, 10.5, 29.0], "elements": "Si Si Si O O Si O Si O O O O O Si O Si O Si O O O Si O O Si O O O O O Si Si Si O Si Si O Si O O O O Si O Si O O O O O Si Si O O O Si Si O O O Si O O Si O O O O O O O O Hf O O O Hf O O O O O O O O O O O Hf Hf O O O O Hf O Hf Hf Hf Hf Hf O O O O Hf O Hf O Hf Hf O O O O Hf O O Hf O Hf Hf Hf O O Hf Hf O Hf Hf O O O O Hf O O O O O O O O O Al Dy Dy O Al O O O O Dy O Dy O O O O O O Al Al", "tags": "10000010011110101010001000001111110011000001101000111111111011110110100012221221221222211111122111212121121212221121112221122111221221211122122111111111111111111111", "positions_angstrom": [[5.293, 5.04, 15.342], [4.351, 6.326, 8.891], [2.448, 8.462, 8.042], [2.838, 4.144, 6.202], [7.627, 9.33, 5.345], [5.653, 1.527, 7.792], [5.176, 0.714, 9.107], [7.677, 0.293, 6.039], [6.146, 0.677, 6.472], [9.908, 7.124, 11.628], [6.402, 2.25, 13.338], [3.939, 6.364, 10.459], [4.188, 6.223, 15.42], [7.079, 5.138, 6.145], [4.524, 3.82, 14.496], [1.261, 4.443, 6.452], [1.355, 6.258, 10.065], [0.442, 7.311, 6.393], [3.842, 9.731, 11.001], [1.574, 8.473, 6.659], [0.241, 3.421, 5.651], [9.214, 2.897, 5.967], [6.242, 10.221, 14.014], [8.537, 1.519, 5.308], [8.112, 7.9, 5.975], [5.745, 7.101, 8.733], [7.882, 7.853, 7.596], [10.353, 6.924, 7.844], [9.663, 5.115, 9.81], [7.769, 0.335, 11.908], [9.236, 0.422, 11.167], [9.697, 1.904, 14.957], [7.215, 0.83, 13.344], [9.966, 9.514, 11.135], [7.291, 6.694, 8.585], [4.309, 4.074, 6.881], [4.442, 2.94, 11.823], [4.842, 2.643, 13.352], [3.362, 9.729, 8.39], [4.557, 2.524, 7.193], [8.149, 4.062, 5.583], [8.451, 0.153, 7.457], [8.473, 1.536, 8.325], [10.168, 1.418, 12.054], [3.776, 0.14, 9.652], [7.405, 5.312, 7.736], [1.377, 8.635, 9.244], [3.285, 7.091, 7.957], [7.002, 2.208, 8.395], [9.685, 7.836, 5.54], [2.912, 9.329, 12.286], [8.927, 5.944, 11.0], [7.775, 6.692, 10.129], [3.873, 8.921, 13.526], [8.456, 5.031, 12.224], [1.084, 1.399, 12.783], [3.001, 2.753, 11.069], [9.048, 1.175, 9.768], [9.46, 3.515, 15.009], [4.376, 4.826, 8.315], [2.594, 5.595, 10.983], [8.559, 3.243, 17.652], [2.647, 4.108, 10.316], [0.35, 5.678, 8.874], [0.984, 4.418, 8.072], [2.912, 1.471, 10.08], [1.927, 2.653, 12.278], [9.368, 2.627, 7.565], [8.634, 5.599, 16.297], [7.318, 6.586, 5.41], [1.026, 5.926, 5.814], [5.529, 4.662, 5.955], [1.175, 9.663, 19.555], [3.841, 6.32, 21.869], [6.329, 1.074, 23.628], [3.842, 9.82, 21.871], [9.194, 1.433, 18.188], [6.371, 6.32, 21.672], [1.124, 6.316, 21.692], [5.256, 4.771, 19.854], [6.328, 4.571, 23.626], [3.529, 1.066, 23.689], [5.219, 1.036, 19.97], [8.768, 8.068, 23.692], [1.083, 4.567, 23.649], [6.328, 8.076, 23.622], [9.098, 2.813, 21.877], [9.891, 1.014, 16.318], [6.273, 9.734, 19.555], [1.512, 6.234, 19.551], [5.11, 8.087, 20.127], [0.117, 4.507, 20.024], [5.616, 6.879, 17.78], [6.37, 9.827, 21.668], [2.38, 6.317, 23.272], [10.352, 6.371, 14.191], [6.329, 6.506, 19.584], [10.419, 4.465, 16.762], [10.216, 1.065, 22.172], [0.938, 9.698, 15.981], [7.621, 9.818, 23.256], [1.582, 4.521, 15.653], [1.125, 9.818, 21.691], [2.314, 0.878, 19.259], [0.364, 6.093, 17.875], [2.38, 2.816, 23.272], [2.414, 8.231, 19.052], [10.213, 4.565, 22.174], [10.474, 9.097, 14.399], [7.621, 6.318, 23.259], [2.38, 9.817, 23.272], [9.098, 9.816, 21.875], [0.008, 7.928, 20.012], [2.183, 8.141, 16.091], [6.373, 2.816, 21.669], [1.362, 2.922, 19.636], [2.588, 4.477, 20.004], [7.65, 0.348, 18.529], [7.621, 2.814, 23.258], [3.528, 8.067, 23.688], [4.96, 4.57, 22.153], [4.115, 1.103, 18.37], [3.922, 7.79, 17.431], [1.125, 2.811, 21.69], [3.844, 2.818, 21.873], [8.532, 5.489, 14.18], [4.469, 10.459, 15.234], [0.05, 9.49, 17.815], [4.958, 8.071, 22.15], [4.961, 1.07, 22.152], [4.914, 1.392, 16.496], [1.084, 8.069, 23.649], [8.767, 4.564, 23.69], [3.442, 3.063, 17.978], [10.214, 8.068, 22.174], [7.945, 5.677, 18.763], [10.33, 1.172, 19.881], [5.095, 8.681, 15.856], [1.085, 1.069, 23.649], [8.771, 1.064, 23.691], [0.677, 2.877, 17.725], [9.098, 6.317, 21.88], [3.527, 4.569, 23.687], [4.663, 9.674, 18.17], [0.625, 8.216, 10.726], [9.189, 7.505, 18.249], [2.797, 2.68, 15.806], [1.837, 8.162, 12.022], [7.54, 4.662, 17.396], [7.615, 8.224, 19.457], [8.078, 7.508, 13.728], [0.743, 1.683, 14.374], [5.951, 4.414, 16.675], [2.083, 6.394, 14.488], [3.118, 6.005, 18.153], [5.872, 7.867, 14.055], [2.559, 0.408, 16.12], [8.514, 1.14, 14.232], [1.974, 0.087, 12.703], [2.508, 5.58, 12.561], [6.454, 5.63, 14.369], [3.877, 1.515, 13.983], [3.895, 4.568, 18.805], [9.772, 7.883, 13.35]]}, "structure_after_r2SCAN": {"cell_angstrom": [10.5, 10.5, 29.0], "elements": "Si Si Si O O Si O Si O O O O O Si O Si O Si O O O Si O O Si O O O O O Si Si Si O Si Si O Si O O O O Si O Si O O O O O Si Si O O O Si Si O O O Si O O Si O O O O O O O O Hf O O O Hf O O O O O O O O O O O Hf Hf O O O O Hf O Hf Hf Hf Hf Hf O O O O Hf O Hf O Hf Hf O O O O Hf O O Hf O Hf Hf Hf O O Hf Hf O Hf Hf O O O O Hf O O O O O O O O O Al Dy Dy O Al O O O O Dy O Dy O O O O O O Al Al", "tags": "10000010011110101010001000001111110011000001101000111111111011110110100012221221221222211111122111212121121212221121112221122111221221211122122111111111111111111111", "positions_angstrom": [[5.267, 4.662, 15.328], [4.351, 6.326, 8.891], [2.448, 8.462, 8.042], [2.838, 4.144, 6.202], [7.627, 9.33, 5.345], [5.653, 1.527, 7.792], [5.186, 0.712, 9.106], [7.677, 0.293, 6.039], [6.146, 0.677, 6.472], [9.878, 7.006, 11.651], [6.345, 1.93, 13.301], [3.922, 6.32, 10.453], [4.165, 5.845, 15.447], [7.079, 5.138, 6.145], [4.451, 3.469, 14.5], [1.261, 4.443, 6.452], [1.323, 6.206, 10.064], [0.442, 7.311, 6.393], [3.909, 9.689, 10.979], [1.574, 8.473, 6.659], [0.241, 3.421, 5.651], [9.214, 2.897, 5.967], [6.241, 9.866, 13.913], [8.537, 1.519, 5.308], [8.112, 7.9, 5.975], [5.745, 7.101, 8.733], [7.882, 7.853, 7.596], [10.353, 6.924, 7.844], [9.638, 5.066, 9.763], [7.717, 0.123, 11.791], [9.191, 0.283, 11.076], [9.671, 1.512, 14.874], [7.172, 0.516, 13.255], [9.91, 9.399, 10.892], [7.291, 6.694, 8.585], [4.309, 4.074, 6.881], [4.385, 2.781, 11.832], [4.787, 2.339, 13.325], [3.362, 9.729, 8.39], [4.557, 2.524, 7.193], [8.149, 4.062, 5.583], [8.451, 0.153, 7.457], [8.473, 1.536, 8.325], [10.107, 1.215, 12.05], [3.794, 0.118, 9.649], [7.405, 5.312, 7.736], [1.384, 8.588, 9.231], [3.285, 7.091, 7.957], [7.002, 2.208, 8.395], [9.685, 7.836, 5.54], [2.926, 9.179, 12.19], [8.899, 5.843, 10.979], [7.77, 6.655, 10.131], [3.855, 8.73, 13.442], [8.418, 4.874, 12.157], [1.054, 1.213, 12.711], [2.947, 2.679, 11.06], [9.03, 1.198, 9.772], [9.396, 3.119, 14.945], [4.376, 4.826, 8.315], [2.573, 5.557, 10.978], [8.559, 2.761, 17.574], [2.632, 4.056, 10.332], [0.329, 5.662, 8.858], [0.984, 4.418, 8.072], [2.877, 1.416, 10.047], [1.846, 2.521, 12.243], [9.368, 2.627, 7.565], [8.602, 5.161, 16.269], [7.318, 6.586, 5.41], [1.026, 5.926, 5.814], [5.529, 4.662, 5.955], [1.175, 9.198, 19.452], [3.88, 5.827, 21.75], [6.367, 0.581, 23.509], [3.88, 9.326, 21.752], [9.223, 0.94, 18.089], [6.409, 5.827, 21.552], [1.162, 5.823, 21.573], [5.294, 4.285, 19.734], [6.366, 4.078, 23.506], [3.567, 0.573, 23.57], [5.276, 0.548, 19.864], [8.807, 7.575, 23.572], [1.121, 4.074, 23.529], [6.367, 7.584, 23.502], [9.136, 2.32, 21.758], [9.886, 0.577, 16.2], [6.308, 9.241, 19.446], [1.535, 5.789, 19.444], [5.121, 7.608, 19.997], [0.146, 4.002, 19.859], [5.698, 6.484, 17.66], [6.409, 9.334, 21.548], [2.418, 5.824, 23.153], [10.301, 5.98, 14.181], [6.352, 6.031, 19.479], [10.375, 3.992, 16.76], [10.254, 0.572, 22.052], [0.945, 9.272, 15.913], [7.66, 9.325, 23.137], [1.516, 4.069, 15.621], [1.163, 9.325, 21.572], [2.35, 0.37, 19.164], [0.386, 5.65, 17.771], [2.418, 2.323, 23.152], [2.429, 7.787, 18.927], [10.251, 4.072, 22.055], [10.51, 8.754, 14.294], [7.659, 5.825, 23.139], [2.418, 9.324, 23.153], [9.136, 9.323, 21.756], [0.035, 7.434, 19.895], [2.166, 7.707, 16.028], [6.411, 2.323, 21.55], [1.437, 2.452, 19.517], [2.608, 4.049, 19.956], [7.692, -0.166, 18.398], [7.659, 2.321, 23.138], [3.567, 7.574, 23.569], [4.998, 4.077, 22.033], [4.145, 0.633, 18.292], [3.965, 7.339, 17.328], [1.164, 2.318, 21.57], [3.882, 2.326, 21.754], [8.487, 5.081, 14.16], [4.476, 10.088, 15.113], [0.027, 9.062, 17.725], [4.997, 7.578, 22.031], [4.999, 0.576, 22.032], [4.853, 1.029, 16.415], [1.122, 7.576, 23.53], [8.805, 4.071, 23.57], [3.355, 2.589, 17.994], [10.252, 7.574, 22.055], [7.977, 5.183, 18.714], [10.362, 0.672, 19.775], [5.076, 8.294, 15.729], [1.123, 0.576, 23.53], [8.809, 0.571, 23.571], [0.696, 2.369, 17.612], [9.137, 5.824, 21.76], [3.566, 4.076, 23.568], [4.698, 9.229, 18.05], [0.605, 8.134, 10.687], [9.18, 7.037, 18.142], [2.726, 2.227, 15.782], [1.893, 8.009, 11.87], [7.526, 4.179, 17.352], [7.656, 7.731, 19.425], [8.04, 7.155, 13.831], [0.74, 1.399, 14.32], [5.928, 3.983, 16.636], [2.022, 5.935, 14.575], [3.168, 5.547, 18.073], [5.832, 7.498, 13.945], [2.542, -0.03, 16.005], [8.47, 0.763, 14.164], [1.933, -0.089, 12.552], [2.517, 5.483, 12.557], [6.405, 5.244, 14.324], [3.836, 1.176, 13.904], [3.896, 4.103, 18.749], [9.722, 7.502, 13.409]]}, "notes_on_the_results": {"known_limit": "Where our DFT code holds a lanthanide's 4f shell in the core, it uses pslibrary's PAW files with an added f projector. That projector was set by agreement with VASP, so a repeat in VASP isn't wholly independent. "}, "run_times": ["melt and quench of 2 cells with the learned potential PET-MAD, 64 runs (164 atoms): 2,225 to 6,183 s each on 4 vCPUs (AMD EPYC, Intel Xeon).", "r²SCAN relaxation in our DFT code, 128 runs (164 atoms): 113 to 864 s each on 16 vCPUs (AMD EPYC, Intel Xeon).", "HSE06 single point in our DFT code, 4 runs (164 atoms): 510 to 821 s each on 16 vCPUs (AMD EPYC, Intel Xeon)."]}